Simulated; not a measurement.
{"formula": "Ti3AuO", "space_group": "Pm-3m", "property": "relaxed structure and formation energy", "method": {"name": "r²SCAN", "program": "our DFT code", "known_error": "On compounds other than oxides and halides in our tests, it missed measured formation enthalpies by 0.06 eV per atom and volumes by 1.6% on average. Its competing phases and elements may have used any of our builds. Put on one zero, their energies agreed within 0.13 meV per atom in nine of ten, but about one magnetic run in fifty ended in another state."}, "notes": ["A learned potential took the relaxation's first steps, and DFT finished it. No distortion of lower symmetry was looked for, except any that an order of spins or orbitals brings, so the crystal may be unstable against one.", "The values with spin–orbit coupling rest on a further run, with no atom moved and the spins started along c. All the others leave it out. In our tests on six compounds, our DFT code and VASP differed by 0.01 eV per atom on average in the coupling's effect on the formation energy.", "The hull is built from a list of measured and predicted phases of these elements, in the same method. Most of those were relaxed by a learned potential and then loosely by DFT, which in a few left the potential's cell as it was.", "In our tests the cohesive energies of 22 transition metals missed by 0.4 eV per atom on average, and a compound carries its elements' errors in proportion.", "The states at the Fermi level are averaged over about 0.1 eV.", "The formation energy is relative to ω-Ti (lower in r²SCAN than its usual form), fcc Au and O₂ molecules.", "Our list of phases has no other structure of this formula, so none was compared.", "r²SCAN can give a metal moments that are too large, or that the real one lacks, and can choose the wrong order."], "values": {"formation_energy_eV_per_atom": -1.42, "energy_above_hull_meV_per_atom": 0, "cohesive_energy_eV_per_atom": 5.48, "band_gap_eV": 0.0, "states_at_fermi_level_per_eV_per_atom": 0.65, "unenhanced_sommerfeld_coefficient_mJ_per_K2_per_mol_of_atoms": 1.53, "density_g_per_cm3": 8.5, "volume_Å3_per_atom": 13.94, "magnetic_order": "ferromagnetic", "kind_of_order_is_decided_in_this_method": true, "net_moment_μB_per_formula_unit": 1.89, "formation_energy_with_spin_orbit_eV_per_atom": -1.441, "band_gap_with_spin_orbit_eV": 0.0, "states_at_fermi_level_with_spin_orbit_per_eV_per_atom": 0.67, "dimensions_of_bonding": 3, "is_polar": false, "nearest_neighbours_Å": {"Ti–O": 2.06, "Ti–Au": 2.91}, "neighbours": {"Ti": "2 O at 2.06 Å (180° apart), 8 Ti at 2.91 Å and 4 Au at 2.91 Å", "Au": "12 Ti at 2.91 Å [cuboctahedron]", "O": "6 Ti at 2.06 Å [OTi₆ octahedron]"}, "lowest_mixture_of_other_formulas": [{"formula": "Ti2O", "space_group": "Pnnm", "share_of_atoms": 0.6, "formation_energy_eV_per_atom": -1.986, "structure_is_by_analogy": true}, {"formula": "TiAu", "space_group": "Pmma", "share_of_atoms": 0.4, "formation_energy_eV_per_atom": -0.478, "structure_is_from": "the Materials Project"}], "energy_above_that_mixture_meV_per_atom": -37}, "structure": {"cell": {"a": 4.115}, "sites": [["Ti", "3c", 0, 0.5, 0.5], ["Au", "1a", 0, 0, 0], ["O", "1b", 0.5, 0.5, 0.5]], "relaxed_in": "r²SCAN", "before_relaxation": {"source": "a calculated one, made by putting other elements into a structure from the Materials Project or the Crystallography Open Database and relaxing it with the learned potential PET-OMat", "space_group": "Pm-3m", "cell": {"a": 4.135}, "sites": [["Ti", "3c", 0, 0.5, 0.5], ["Au", "1a", 0, 0, 0], ["O", "1b", 0.5, 0.5, 0.5]]}}, "notes_on_the_results": {"notes": ["The relaxed crystal is itself among the listed phases, one from OQMD."]}, "run_times": {"relaxation_and_ground_state": ["Our DFT code, r²SCAN single point, 11 runs: from 5 s (5 atoms, 1,024 k-points, spin-polarised, light settings) to 76 s (10 atoms, 432 k-points, spin-polarised, light settings) on 4 vCPUs (AMD EPYC), summing to 3.4 min.", "Our DFT code, r²SCAN single point, 2 runs (spin-polarised): 19 s (10 atoms, 864 k-points) and 21 s (20 atoms, 256 k-points, light settings) on 16 vCPUs (AMD EPYC).", "Our DFT code, r²SCAN relaxation (5 atoms, 9×9×9 k-mesh, spin-polarised, 5 steps): 14 s on 4 vCPUs (AMD EPYC).", "Our DFT code, r²SCAN relaxation, 4 runs (10 atoms, spin-polarised): from 16 s (294 k-points, 5 steps) to 22 s (864 k-points, 4 steps) on 16 vCPUs (AMD EPYC), summing to 75 s.", "Our DFT code, r²SCAN single point with band energies (5 atoms, 12×12×12 k-mesh, bands at 118 k-points, spin-polarised): 16 s on 4 vCPUs (AMD EPYC).", "Our DFT code, r²SCAN single point with density of states (5 atoms, 256 k-points, 2,048-point k-mesh for the density of states, spin-polarised): 12 s on 4 vCPUs (AMD EPYC).", "Our DFT code, r²SCAN+SOC single point with density of states (5 atoms, 256 k-points, 2,048-point k-mesh for the density of states): 33 s on 4 vCPUs (AMD EPYC).", "Together these used 49 vCPU-minutes."]}}